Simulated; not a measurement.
{"series": "H₂ splitting across the bonds of amorphous SiOₓ with x = 1.75", "what_changes": "the bond", "about": "These values are gathered from the members' own records, and the series may have further members that aren't given here. A pair of members is compared in the methods that have both. The methods disagree on it if two put it in opposite orders, each by more than any stated margin, and it's otherwise too close to tell if one is within that margin. Signs are counted likewise. A percentage is null where the mean size is within the margin. Agreement between methods doesn't show that they're right.", "quantities": [{"quantity": "the lowest top over the free gas, in eV", "methods_and_checks": ["Plane-wave PAW DFT in VASP 6.6.1, at Γ, in periodic amorphous cells with no surface, which a learned potential quenched or annealed and DFT relaxed. The learned potential PET-MAD searched the bonds, and r²SCAN+rVV10 repeated a few. The other methods are single points at its structures. A molecule H–Y splits across a bond M–X, to give M–Y and X–H. It reacts, with no second one to help it, and energies have no zero-point term. A top is a path's highest saddle, and its barrier counts from the lowest minimum found before it, inside the film. A lowest value is among the few bonds that DFT repeated, and a typical one is a mean over about three near the potential's median. Energies over the free gas include the strain of making room in a cell of fixed volume, which a surface would spare, and which can outweigh the bonds' own energies in a dense film or for a large molecule. At a metal, Y usually ends among several cations, of which M is only one and needn't be the nearest, so a film's different bonds can give much the same products. In a silicate X may have no second Si, so that the reaction there cuts no bridge between two Si. These reactions missed our thin check against measurements: the lowest energies of reaction were about 1.1 eV (530%) too low, the measured ones lay between our lowest and typical ones, and one of three orders was wrong. In small molecules all four functionals put such tops about 0.2 eV (15%) under CCSD(T)'s, so their agreement doesn't bound the error. A typical value is also unsure by about 0.2 eV (11 to 27%), from the choice of bonds. In films with a metal, a harder search moved values by up to 0.4 eV (about half their size), and a large molecule's typical ones by far more."], "members": [{"member": "Si–O", "r²SCAN+rVV10": 1.81, "r²SCAN": 1.91, "rev-vdW-DF2": 1.84, "PBE0-D3(BJ)": 1.75}, {"member": "Si–Si", "r²SCAN+rVV10": 2.26, "r²SCAN": 2.35, "rev-vdW-DF2": 2.41, "PBE0-D3(BJ)": 2.3}], "agreement": {"margin": 0.1, "all methods": {"on_each_member's_sign": {"agree": 2, "disagree": 0}, "on_each_pair's_order": {"agree": 1, "disagree": 0}}, "r²SCAN against r²SCAN+rVV10": {"on_each_member's_sign": {"agree": 2, "disagree": 0}, "on_each_pair's_order": {"agree": 1, "disagree": 0}, "mean_difference": 0.095, "mean_absolute_difference_as_percent_of_the_mean_size": 4.7, "mean_absolute_difference_in_changes_between_members_as_percent_of_their_mean_size": 2.2}, "rev-vdW-DF2 against r²SCAN+rVV10": {"on_each_member's_sign": {"agree": 2, "disagree": 0}, "on_each_pair's_order": {"agree": 1, "disagree": 0}, "mean_difference": 0.09, "mean_absolute_difference_as_percent_of_the_mean_size": 4.4, "mean_absolute_difference_in_changes_between_members_as_percent_of_their_mean_size": 26.7}, "PBE0-D3(BJ) against r²SCAN+rVV10": {"on_each_member's_sign": {"agree": 2, "disagree": 0}, "on_each_pair's_order": {"agree": 1, "disagree": 0}, "mean_difference": -0.01, "mean_absolute_difference_as_percent_of_the_mean_size": 2.5, "mean_absolute_difference_in_changes_between_members_as_percent_of_their_mean_size": 22.2}}}, {"quantity": "the barrier at the bond with the lowest top, in eV", "methods_and_checks": ["Plane-wave PAW DFT in VASP 6.6.1, at Γ, in periodic amorphous cells with no surface, which a learned potential quenched or annealed and DFT relaxed. The learned potential PET-MAD searched the bonds, and r²SCAN+rVV10 repeated a few. The other methods are single points at its structures. A molecule H–Y splits across a bond M–X, to give M–Y and X–H. It reacts, with no second one to help it, and energies have no zero-point term. A top is a path's highest saddle, and its barrier counts from the lowest minimum found before it, inside the film. A lowest value is among the few bonds that DFT repeated, and a typical one is a mean over about three near the potential's median. Energies over the free gas include the strain of making room in a cell of fixed volume, which a surface would spare, and which can outweigh the bonds' own energies in a dense film or for a large molecule. At a metal, Y usually ends among several cations, of which M is only one and needn't be the nearest, so a film's different bonds can give much the same products. In a silicate X may have no second Si, so that the reaction there cuts no bridge between two Si. These reactions missed our thin check against measurements: the lowest energies of reaction were about 1.1 eV (530%) too low, the measured ones lay between our lowest and typical ones, and one of three orders was wrong. In small molecules all four functionals put such tops about 0.2 eV (15%) under CCSD(T)'s, so their agreement doesn't bound the error. A typical value is also unsure by about 0.2 eV (11 to 27%), from the choice of bonds. In films with a metal, a harder search moved values by up to 0.4 eV (about half their size), and a large molecule's typical ones by far more."], "members": [{"member": "Si–O", "r²SCAN+rVV10": 1.91, "r²SCAN": 1.92, "rev-vdW-DF2": 1.94, "PBE0-D3(BJ)": 1.86}, {"member": "Si–Si", "r²SCAN+rVV10": 2.36, "r²SCAN": 2.36, "rev-vdW-DF2": 2.51, "PBE0-D3(BJ)": 2.42}], "agreement": {"margin": 0.1, "all methods": {"on_each_member's_sign": {"agree": 2, "disagree": 0}, "on_each_pair's_order": {"agree": 1, "disagree": 0}}, "r²SCAN against r²SCAN+rVV10": {"on_each_member's_sign": {"agree": 2, "disagree": 0}, "on_each_pair's_order": {"agree": 1, "disagree": 0}, "mean_difference": 0.005, "mean_absolute_difference_as_percent_of_the_mean_size": 0.2, "mean_absolute_difference_in_changes_between_members_as_percent_of_their_mean_size": 2.2}, "rev-vdW-DF2 against r²SCAN+rVV10": {"on_each_member's_sign": {"agree": 2, "disagree": 0}, "on_each_pair's_order": {"agree": 1, "disagree": 0}, "mean_difference": 0.09, "mean_absolute_difference_as_percent_of_the_mean_size": 4.2, "mean_absolute_difference_in_changes_between_members_as_percent_of_their_mean_size": 26.7}, "PBE0-D3(BJ) against r²SCAN+rVV10": {"on_each_member's_sign": {"agree": 2, "disagree": 0}, "on_each_pair's_order": {"agree": 1, "disagree": 0}, "mean_difference": 0.005, "mean_absolute_difference_as_percent_of_the_mean_size": 2.6, "mean_absolute_difference_in_changes_between_members_as_percent_of_their_mean_size": 24.4}}}, {"quantity": "the lowest energy of reaction, in eV", "methods_and_checks": ["Plane-wave PAW DFT in VASP 6.6.1, at Γ, in periodic amorphous cells with no surface, which a learned potential quenched or annealed and DFT relaxed. The learned potential PET-MAD searched the bonds, and r²SCAN+rVV10 repeated a few. The other methods are single points at its structures. A molecule H–Y splits across a bond M–X, to give M–Y and X–H. It reacts, with no second one to help it, and energies have no zero-point term. A top is a path's highest saddle, and its barrier counts from the lowest minimum found before it, inside the film. A lowest value is among the few bonds that DFT repeated, and a typical one is a mean over about three near the potential's median. Energies over the free gas include the strain of making room in a cell of fixed volume, which a surface would spare, and which can outweigh the bonds' own energies in a dense film or for a large molecule. At a metal, Y usually ends among several cations, of which M is only one and needn't be the nearest, so a film's different bonds can give much the same products. In a silicate X may have no second Si, so that the reaction there cuts no bridge between two Si. These reactions missed our thin check against measurements: the lowest energies of reaction were about 1.1 eV (530%) too low, the measured ones lay between our lowest and typical ones, and one of three orders was wrong. In small molecules all four functionals put such tops about 0.2 eV (15%) under CCSD(T)'s, so their agreement doesn't bound the error. A typical value is also unsure by about 0.2 eV (11 to 27%), from the choice of bonds. In films with a metal, a harder search moved values by up to 0.4 eV (about half their size), and a large molecule's typical ones by far more."], "members": [{"member": "Si–O", "r²SCAN+rVV10": 0.39, "r²SCAN": 0.49, "rev-vdW-DF2": 0.48, "PBE0-D3(BJ)": 0.3}, {"member": "Si–Si", "r²SCAN+rVV10": -0.14, "r²SCAN": -0.08, "rev-vdW-DF2": 0.0, "PBE0-D3(BJ)": -0.16}], "agreement": {"margin": 0.1, "all methods": {"on_each_member's_sign": {"agree": 1, "disagree": 0, "too_close_to_tell": 1}, "on_each_pair's_order": {"agree": 1, "disagree": 0}}, "r²SCAN against r²SCAN+rVV10": {"on_each_member's_sign": {"agree": 1, "disagree": 0, "too_close_to_tell": 1}, "on_each_pair's_order": {"agree": 1, "disagree": 0}, "mean_difference": 0.08, "mean_absolute_difference_as_percent_of_the_mean_size": 30.2, "mean_absolute_difference_in_changes_between_members_as_percent_of_their_mean_size": 7.5}, "rev-vdW-DF2 against r²SCAN+rVV10": {"on_each_member's_sign": {"agree": 1, "disagree": 0, "too_close_to_tell": 1}, "on_each_pair's_order": {"agree": 1, "disagree": 0}, "mean_difference": 0.115, "mean_absolute_difference_as_percent_of_the_mean_size": 43.4, "mean_absolute_difference_in_changes_between_members_as_percent_of_their_mean_size": 9.4}, "PBE0-D3(BJ) against r²SCAN+rVV10": {"on_each_member's_sign": {"agree": 2, "disagree": 0}, "on_each_pair's_order": {"agree": 1, "disagree": 0}, "mean_difference": -0.055, "mean_absolute_difference_as_percent_of_the_mean_size": 20.8, "mean_absolute_difference_in_changes_between_members_as_percent_of_their_mean_size": 13.2}}}, {"quantity": "a typical top over the free gas, in eV", "methods_and_checks": ["Plane-wave PAW DFT in VASP 6.6.1, at Γ, in periodic amorphous cells with no surface, which a learned potential quenched or annealed and DFT relaxed. The learned potential PET-MAD searched the bonds, and r²SCAN+rVV10 repeated a few. The other methods are single points at its structures. A molecule H–Y splits across a bond M–X, to give M–Y and X–H. It reacts, with no second one to help it, and energies have no zero-point term. A top is a path's highest saddle, and its barrier counts from the lowest minimum found before it, inside the film. A lowest value is among the few bonds that DFT repeated, and a typical one is a mean over about three near the potential's median. Energies over the free gas include the strain of making room in a cell of fixed volume, which a surface would spare, and which can outweigh the bonds' own energies in a dense film or for a large molecule. At a metal, Y usually ends among several cations, of which M is only one and needn't be the nearest, so a film's different bonds can give much the same products. In a silicate X may have no second Si, so that the reaction there cuts no bridge between two Si. These reactions missed our thin check against measurements: the lowest energies of reaction were about 1.1 eV (530%) too low, the measured ones lay between our lowest and typical ones, and one of three orders was wrong. In small molecules all four functionals put such tops about 0.2 eV (15%) under CCSD(T)'s, so their agreement doesn't bound the error. A typical value is also unsure by about 0.2 eV (11 to 27%), from the choice of bonds. In films with a metal, a harder search moved values by up to 0.4 eV (about half their size), and a large molecule's typical ones by far more."], "members": [{"member": "Si–O", "note": "It's over 3 bonds.", "r²SCAN+rVV10": 2.76, "r²SCAN": 2.86, "rev-vdW-DF2": 2.69, "PBE0-D3(BJ)": 2.7}, {"member": "Si–Si", "note": "It's over 2 bonds. The potential found a path of this reaction's own at only 3 of 24 random bonds.", "r²SCAN+rVV10": 2.48, "r²SCAN": 2.57, "rev-vdW-DF2": 2.6, "PBE0-D3(BJ)": 2.52}], "agreement": {"margin": 0.1, "all methods": {"on_each_member's_sign": {"agree": 2, "disagree": 0}, "on_each_pair's_order": {"agree": 0, "disagree": 0, "too_close_to_tell": 1}}, "r²SCAN against r²SCAN+rVV10": {"on_each_member's_sign": {"agree": 2, "disagree": 0}, "on_each_pair's_order": {"agree": 1, "disagree": 0}, "mean_difference": 0.095, "mean_absolute_difference_as_percent_of_the_mean_size": 3.6, "mean_absolute_difference_in_changes_between_members_as_percent_of_their_mean_size": 3.6}, "rev-vdW-DF2 against r²SCAN+rVV10": {"on_each_member's_sign": {"agree": 2, "disagree": 0}, "on_each_pair's_order": {"agree": 0, "disagree": 0, "too_close_to_tell": 1}, "mean_difference": 0.025, "mean_absolute_difference_as_percent_of_the_mean_size": 3.6, "mean_absolute_difference_in_changes_between_members_as_percent_of_their_mean_size": 67.9}, "PBE0-D3(BJ) against r²SCAN+rVV10": {"on_each_member's_sign": {"agree": 2, "disagree": 0}, "on_each_pair's_order": {"agree": 1, "disagree": 0}, "mean_difference": -0.01, "mean_absolute_difference_as_percent_of_the_mean_size": 1.9, "mean_absolute_difference_in_changes_between_members_as_percent_of_their_mean_size": 35.7}}}, {"quantity": "a typical barrier, in eV", "methods_and_checks": ["Plane-wave PAW DFT in VASP 6.6.1, at Γ, in periodic amorphous cells with no surface, which a learned potential quenched or annealed and DFT relaxed. The learned potential PET-MAD searched the bonds, and r²SCAN+rVV10 repeated a few. The other methods are single points at its structures. A molecule H–Y splits across a bond M–X, to give M–Y and X–H. It reacts, with no second one to help it, and energies have no zero-point term. A top is a path's highest saddle, and its barrier counts from the lowest minimum found before it, inside the film. A lowest value is among the few bonds that DFT repeated, and a typical one is a mean over about three near the potential's median. Energies over the free gas include the strain of making room in a cell of fixed volume, which a surface would spare, and which can outweigh the bonds' own energies in a dense film or for a large molecule. At a metal, Y usually ends among several cations, of which M is only one and needn't be the nearest, so a film's different bonds can give much the same products. In a silicate X may have no second Si, so that the reaction there cuts no bridge between two Si. These reactions missed our thin check against measurements: the lowest energies of reaction were about 1.1 eV (530%) too low, the measured ones lay between our lowest and typical ones, and one of three orders was wrong. In small molecules all four functionals put such tops about 0.2 eV (15%) under CCSD(T)'s, so their agreement doesn't bound the error. A typical value is also unsure by about 0.2 eV (11 to 27%), from the choice of bonds. In films with a metal, a harder search moved values by up to 0.4 eV (about half their size), and a large molecule's typical ones by far more."], "members": [{"member": "Si–O", "note": "It's over 3 bonds.", "r²SCAN+rVV10": 2.7, "r²SCAN": 2.71, "rev-vdW-DF2": 2.6, "PBE0-D3(BJ)": 2.67}, {"member": "Si–Si", "note": "It's over 2 bonds. The potential found a path of this reaction's own at only 3 of 24 random bonds.", "r²SCAN+rVV10": 2.58, "r²SCAN": 2.58, "rev-vdW-DF2": 2.7, "PBE0-D3(BJ)": 2.64}], "agreement": {"margin": 0.1, "all methods": {"on_each_member's_sign": {"agree": 2, "disagree": 0}, "on_each_pair's_order": {"agree": 0, "disagree": 0, "too_close_to_tell": 1}}, "r²SCAN against r²SCAN+rVV10": {"on_each_member's_sign": {"agree": 2, "disagree": 0}, "on_each_pair's_order": {"agree": 1, "disagree": 0}, "mean_difference": 0.005, "mean_absolute_difference_as_percent_of_the_mean_size": 0.2, "mean_absolute_difference_in_changes_between_members_as_percent_of_their_mean_size": 8.3}, "rev-vdW-DF2 against r²SCAN+rVV10": {"on_each_member's_sign": {"agree": 2, "disagree": 0}, "on_each_pair's_order": {"agree": 0, "disagree": 0, "too_close_to_tell": 1}, "mean_difference": 0.01, "mean_absolute_difference_as_percent_of_the_mean_size": 4.2, "mean_absolute_difference_in_changes_between_members_as_percent_of_their_mean_size": 183.3}, "PBE0-D3(BJ) against r²SCAN+rVV10": {"on_each_member's_sign": {"agree": 2, "disagree": 0}, "on_each_pair's_order": {"agree": 0, "disagree": 0, "too_close_to_tell": 1}, "mean_difference": 0.015, "mean_absolute_difference_as_percent_of_the_mean_size": 1.7, "mean_absolute_difference_in_changes_between_members_as_percent_of_their_mean_size": 75.0}}}, {"quantity": "a typical energy of reaction, in eV", "methods_and_checks": ["Plane-wave PAW DFT in VASP 6.6.1, at Γ, in periodic amorphous cells with no surface, which a learned potential quenched or annealed and DFT relaxed. The learned potential PET-MAD searched the bonds, and r²SCAN+rVV10 repeated a few. The other methods are single points at its structures. A molecule H–Y splits across a bond M–X, to give M–Y and X–H. It reacts, with no second one to help it, and energies have no zero-point term. A top is a path's highest saddle, and its barrier counts from the lowest minimum found before it, inside the film. A lowest value is among the few bonds that DFT repeated, and a typical one is a mean over about three near the potential's median. Energies over the free gas include the strain of making room in a cell of fixed volume, which a surface would spare, and which can outweigh the bonds' own energies in a dense film or for a large molecule. At a metal, Y usually ends among several cations, of which M is only one and needn't be the nearest, so a film's different bonds can give much the same products. In a silicate X may have no second Si, so that the reaction there cuts no bridge between two Si. These reactions missed our thin check against measurements: the lowest energies of reaction were about 1.1 eV (530%) too low, the measured ones lay between our lowest and typical ones, and one of three orders was wrong. In small molecules all four functionals put such tops about 0.2 eV (15%) under CCSD(T)'s, so their agreement doesn't bound the error. A typical value is also unsure by about 0.2 eV (11 to 27%), from the choice of bonds. In films with a metal, a harder search moved values by up to 0.4 eV (about half their size), and a large molecule's typical ones by far more."], "members": [{"member": "Si–O", "note": "It's over 3 bonds.", "r²SCAN+rVV10": 1.72, "r²SCAN": 1.82, "rev-vdW-DF2": 1.67, "PBE0-D3(BJ)": 1.63}, {"member": "Si–Si", "note": "It's over 2 bonds. The potential found a path of this reaction's own at only 3 of 24 random bonds.", "r²SCAN+rVV10": 0.28, "r²SCAN": 0.37, "rev-vdW-DF2": 0.45, "PBE0-D3(BJ)": 0.26}], "agreement": {"margin": 0.1, "all methods": {"on_each_member's_sign": {"agree": 2, "disagree": 0}, "on_each_pair's_order": {"agree": 1, "disagree": 0}}, "r²SCAN against r²SCAN+rVV10": {"on_each_member's_sign": {"agree": 2, "disagree": 0}, "on_each_pair's_order": {"agree": 1, "disagree": 0}, "mean_difference": 0.095, "mean_absolute_difference_as_percent_of_the_mean_size": 9.5, "mean_absolute_difference_in_changes_between_members_as_percent_of_their_mean_size": 0.7}, "rev-vdW-DF2 against r²SCAN+rVV10": {"on_each_member's_sign": {"agree": 2, "disagree": 0}, "on_each_pair's_order": {"agree": 1, "disagree": 0}, "mean_difference": 0.06, "mean_absolute_difference_as_percent_of_the_mean_size": 11.0, "mean_absolute_difference_in_changes_between_members_as_percent_of_their_mean_size": 15.3}, "PBE0-D3(BJ) against r²SCAN+rVV10": {"on_each_member's_sign": {"agree": 2, "disagree": 0}, "on_each_pair's_order": {"agree": 1, "disagree": 0}, "mean_difference": -0.055, "mean_absolute_difference_as_percent_of_the_mean_size": 5.5, "mean_absolute_difference_in_changes_between_members_as_percent_of_their_mean_size": 4.9}}}]}